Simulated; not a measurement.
{"formula": "Sc2CoGa2", "space_group": "C2/m", "property": "Bader charges", "method": {"name": "r²SCAN, with Bader's analysis of the density", "program": "our DFT code", "known_error": "In our tests on over 100 crystals, our DFT code's and VASP's mean charges of an element differed by 0.01 e in the median, and by about 0.3 e at most, in perchlorates, where our DFT code's match a calculation with all the electrons."}, "notes": ["Sites are numbered by element in the order of the structure's list, and are given only where an element's atoms differ by 0.05 e or more.", "A Bader charge is not an oxidation state: in a salt it's usually smaller, and in an alloy it also counts how the atoms share the space.", "Our own script averages the atoms' charges, and gives any maximum of the density on a bond between two like atoms of a non-metal or metalloid to those atoms.", "Electrons between the atoms, as in an electride, count as an atom's unless the density has a maximum there.", "The remaining notes are on the crystal's structure and ground state.", "r²SCAN puts the magnetic metals Cr, Fe and Co too low in energy beside many of their compounds, so one that has been made can seem unstable, most of all where that element is among its competing phases."], "caution": "The crystal's structure or ground state is in some doubt; see the notes after the results.", "structure": {"cell": {"a": 10.191, "b": 3.717, "c": 10.134, "beta": 115.07}, "sites": [["Sc", "4i", 0.0063, 0, 0.3303], ["Sc", "4i", 0.193, 0, 0.1259], ["Co", "4i", 0.2933, 0, 0.6714], ["Ga", "4i", 0.3478, 0, 0.4453], ["Ga", "4i", 0.4701, 0, 0.1105]], "relaxed_in": "r²SCAN", "starting_structure": "a calculated one from the Alexandria database"}, "values": {"mean_charges_e": {"Sc": 1.52, "Co": -1.09, "Ga": -0.98}, "charges_of_unlike_sites_e": {"Ga1": -0.63, "Ga2": -1.32}, "mean_basin_volumes_Å3": {"Sc": 11.9, "Co": 18.5, "Ga": 22.3}}, "ground_state": {"method": "r²SCAN", "program": "our DFT code", "energy_above_hull_meV_per_atom": 56, "magnetic_order": "antiferromagnetic"}, "notes_on_the_results": {"notes": ["The remaining notes are on the crystal's structure and ground state.", "DFT often gives a metal weak moments that the real one lacks, so this one's may not be real."]}, "run_times": {"this_property": ["Our DFT code, r²SCAN single point with Bader charges (20 atoms, 400 k-points, spin-polarised): 3.6 min on 16 vCPUs (AMD EPYC)."]}}